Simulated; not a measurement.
{"series": "Guests put into the same voids of amorphous W₅₀Si₂₀N₃₀, in which only the guest changes", "guest": "V", "host": "amorphous W₅₀Si₂₀N₃₀", "what": "One extra V atom, put in turn into each cell's roomiest void and the roomiest that lies 4.5 Å or more from that, and the lowest way that was found out of the place in which it comes to rest. That can be the site of a host atom, which it has pushed away. These are single hops, often uphill or with neighbours moving too, and not a path across the film.", "method": "Plane-wave PAW DFT in our DFT code, in neutral cells at the host's own lattice, with a Gaussian smearing of 0.1 eV and no vibrational terms. r²SCAN relaxed the atoms to about 0.025 eV/Å, and ran climbing-image elastic bands to 0.06, at the one k-point (¼, ¼, ¼) and without the program's default test that a top has only one unstable direction. Its energies are single points with a search for lower electronic states, on a shifted 2×2×2 mesh, with a smooth cutoff centred on 510 eV, and are extrapolated to no smearing. PBEsol and RPBE have the same structures, scaled to the host's volume in that functional, with no relaxation or search of their own, so a very low barrier can come out negative. They start from r²SCAN's state, or for a foreign guest from V to Ni afresh, with a moment on it.", "search": "The learned potential PET-MAD-S 1.6 let the guest fall, up to six times, to any lower state that it found within 2 Å or behind a barrier under 0.3 eV. It then pulled it in up to 16 directions until it rested in a well 2 Å or more away, and relaxed up to six of those paths. r²SCAN ran up to four of the lowest. From r²SCAN's start, another learned potential then made bands to up to 32 points around the guest, and r²SCAN ran up to three of the lowest. Where r²SCAN met a lower start, both searches proposed again from there, for up to six rounds in all. r²SCAN's lowest band from the last start that moves the guest 1.8 Å or more is given, with any that ends in a well preferred.", "definitions": "The solution energy is the cell's with the guest, less the host's and that of an atom of the guest's element. Where the host relaxed to a lower state once the guest was taken out, that state is the reference (host_settled_by_eV). The barrier is the path's top over its start, and the top over the element is the sum of those two. Any settling of the glass along the path counts in its top and end. An element's reference is its crystal, relaxed in each functional: body-centred cubic V. A rate is (kT/h) exp(−barrier/kT), with that prefactor assumed, for a guest that is already at the start. It ignores the hop back, and so is no rate of diffusion. Neighbours lie within 0.45 Å of the sum of the two covalent radii. Charges and volumes are Bader's, and are null where the program warned of unstable basins at or beside the guest, and for Be, whose charges proved erratic. Moments are Hirshfeld's, and in a host that is otherwise no magnet a small one on the cell alone may be an artefact. atoms_near lists those within 3.6 Å of the guest, by their x, y and z from it in Å. band is at the one k-point, and gives each image's distance of the guest from its start in Å, and its energy in eV. Of the other bands, an unfinished one was usually stopped as too high, so its top is no saddle, and one to no well ends under 0.05 eV below its top. band's_warnings are the program's own codes. estimated_change_at_a_relaxed_volume_eV comes from the pressures and the bulk modulus, and isn't included in any value.", "lab_check": "This missed its check. It rests on three loose measurements of Cu's activation energy, with a mark of 25% on average. The last probably includes the energy of solution, and our mean top over the element is 58% under it. We found no value that we could use for amorphous Ta–N, Ta–Si–N, Ti–Si–N, W–N or a carbide. In 32 scored cases in metallic glasses the same barrier was on average 53% off, and too low in all. So these single hops' barriers and rates shouldn't be taken for those of long-range diffusion. No solution energy was checked.", "known_errors": "Sites differ, so in nitrides and carbides a case's mean solution energy has a standard error of about 0.24 eV (34% of its typical size), and its mean barrier one of 0.23 eV (18%). In other hosts those are 0.16 eV (26%) and 0.18 eV (16%). A missed path leaves a barrier too high, and a missed site leaves a solution energy too high and usually its barrier too low. A settling of the glass that no run exposed counts as binding, and leaves a solution energy too low. The later rounds of the search lowered the first round's top by over 0.1 eV in 161 of 791 voids. In 5% of hops the motion across the top is chiefly the host's, so the barrier of the guest's own step may differ. In 15 cases, a search twice as hard from another seed moved 90 solution energies by a mean of 0.24 eV (31% of their mean size): 22 down and 14 up by over 0.1 eV, and at worst by 2.0. It moved 88 barriers by a mean of 0.29 eV (22% of their mean size): 22 down and 24 up by over 0.1 eV, and at worst by 2.5. It moved those 15 cases' mean barriers by a mean of 0.16 eV (12% of their mean size). Going from the one k-point to the mesh moved 1309 barriers of voids and vacancies by a mean of 0.05 eV (5% of their mean size), and a 3×3×3 mesh then moved 16 voids' barriers by a mean of 0.02 eV (1% of their mean size). VASP's r²SCAN, on the same structures, differed from 23 barriers by a mean of 0.005 eV (0.5% of their mean size). The test of a top's order left 13 voids' barriers unchanged, 12 of them in metallic glasses. Three more, in trial cells of nitrides, gave no comparison, as the repeat found a lower start. No larger cell was tried.", "note": "These cells have only 0.4 to 0.9 N beside each Si, against 2.2 to 3.2 in our W–Si–N glasses with more N. So fast a quench may leave too few Si–N bonds, and the effect on these values is untested.", "the_host": {"cells": "3 periodic cells with no surface, chosen from four or five for a low energy and no strong Bragg peak, though so small a cell can be partly ordered or demixed. Learned potentials quenched them from the melt (NEP89, under 1 GPa, at about 8 and 30 K/ps; PET-MAD-S 1.6 at about 200 K/ps), with springs to keep hot anions from pairing. The learned PET-MAD-S 1.6 annealed each briefly and kept whichever of 340 or more local disturbances, swaps of unlike atoms among them, lowered it, and r²SCAN relaxed it to about zero stress. Such a glass can still settle further, and a deposited film can be more porous, less pure or crystalline.", "atoms_in_a_cell": {"N": 33, "Si": 22, "W": 55}, "in_r²SCAN_without_spin": {"density_g_cm3": 13.04, "one_cell's_rough_bulk_modulus_GPa": 250, "states_at_the_Fermi_level_per_eV_and_atom": 0.35, "mean_Bader_charges_e": {"N": -1.6, "Si": 0.22, "W": 0.87}}}, "over_the_voids": {"solution_energy_eV": {"count": 6, "mean": {"PBEsol": -1.05, "RPBE": -0.71}, "r²SCAN's_standard_error": 0.22, "methods'_agreement_beyond_0.05_eV": {"on_each_member's_sign": {"agree": 5, "disagree": 1}, "on_each_pair's_order": {"agree": 10, "disagree": 2, "too_close_to_tell": 3}}}, "barrier_eV": {"count": 6, "mean": {"r²SCAN": 1.57, "PBEsol": 1.65, "RPBE": 1.48}, "r²SCAN's_standard_error": 0.15, "methods'_agreement_beyond_0.05_eV": {"on_each_member's_sign": {"agree": 6, "disagree": 0}, "on_each_pair's_order": {"agree": 10, "disagree": 2, "too_close_to_tell": 3}}}, "top_over_the_element_eV": {"count": 6, "mean": {"r²SCAN": 0.67, "PBEsol": 0.6, "RPBE": 0.77}, "r²SCAN's_standard_error": 0.27, "methods'_agreement_beyond_0.05_eV": {"on_each_member's_sign": {"agree": 4, "disagree": 1, "too_close_to_tell": 1}, "on_each_pair's_order": {"agree": 14, "disagree": 1}}}}, "voids": [{"cell": 1, "solution_energy_eV": {"r²SCAN": -1.29, "RPBE": -1.1}, "barrier_eV": {"PBEsol": 2.05, "RPBE": 1.78}, "top_over_the_element_eV": {"r²SCAN": 0.73, "PBEsol": 0.75, "RPBE": 0.68}, "end_over_start_eV": {"r²SCAN": 1.58, "PBEsol": 1.64, "RPBE": 1.4}, "log10_of_the_hop's_rate_per_s": {"100 °C": {"r²SCAN": -14.4, "PBEsol": -14.8, "RPBE": -11.2, "spread": 3.6}, "400 °C": {"r²SCAN": -2.0, "PBEsol": -2.2, "RPBE": -0.2, "spread": 2.0}}, "in_r²SCAN": {"start's_distance_from_the_void_Å": 0.2, "at_the_start": {"neighbours": {"N": {"count": 3, "shortest_Å": 2.0, "mean_Å": 2.1}, "Si": {"count": 3, "shortest_Å": 2.62, "mean_Å": 2.69}, "W": {"count": 8, "shortest_Å": 2.6, "mean_Å": 2.87}}, "charge_e": 1.14, "volume_Å³": 9.0, "moment_μB": 0.0}, "host_atoms_displaced_over_1_Å_at_the_start": {}, "rise_in_the_cell's_pressure_on_insertion_GPa": 1.76, "estimated_change_at_a_relaxed_volume_eV": {"solution_energy": -0.05, "barrier": -0.09}, "at_the_top": {"neighbours": {"N": {"count": 1, "shortest_Å": 1.88, "mean_Å": 1.88}, "Si": {"count": 2, "shortest_Å": 2.38, "mean_Å": 2.39}, "W": {"count": 8, "shortest_Å": 2.47, "mean_Å": 2.96}}, "charge_e": 0.94, "volume_Å³": 10.4, "moment_μB": 0.0, "atoms_near": "N 1.33 -0.80 1.06; Si 0.47 2.33 0.05; Si -2.27 0.53 -0.60; W -1.72 -0.36 1.73; W -1.37 -2.11 -0.89; W 2.11 0.95 1.50; W 1.65 -2.21 -0.29; N 0.50 -2.19 -1.88; N 2.79 -0.61 -1.13; W -1.71 2.26 1.20; W 2.47 1.37 -1.30; W -1.40 0.28 -2.88; Si 0.56 0.48 3.50; W 1.26 -1.98 2.72"}, "moving_most_across_the_top": "the guest", "at_the_end": {"neighbours": {"N": {"count": 1, "shortest_Å": 1.91, "mean_Å": 1.91}, "Si": {"count": 3, "shortest_Å": 2.44, "mean_Å": 2.51}, "W": {"count": 7, "shortest_Å": 2.47, "mean_Å": 2.9}}, "charge_e": 0.94, "volume_Å³": 10.4, "moment_μB": 0.0}, "jump_Å": 1.81, "neighbours_left_behind": 6, "other_atoms_that_moved_over_1_Å": ["N 1.2"], "band": [[0.0, 0.0], [0.1, 0.29], [0.1, 0.14], [0.1, 0.14], [0.5, 0.72], [0.8, 1.16], [1.0, 1.74], [1.4, 1.92], [1.7, 1.69], [1.8, 1.48]], "other_bands'_tops_eV": ["2.82 (unfinished)", "3.12 (unfinished)", "3.29 (unfinished)", "3.69 (unfinished)"], "moved_with_spin": false, "rise_in_the_cell's_pressure_from_start_to_top_GPa": 1.14}}, {"cell": 1, "doubts": ["Some of these results are doubtful; see the notes after them."], "solution_energy_eV": {"RPBE": -0.95}, "barrier_eV": {"RPBE": 1.22}, "top_over_the_element_eV": {"PBEsol": 0.02, "RPBE": 0.26}, "end_over_start_eV": {"PBEsol": 0.78, "RPBE": 0.78}, "log10_of_the_hop's_rate_per_s": {"100 °C": {"r²SCAN": -4.4, "PBEsol": -4.4, "RPBE": -3.5, "spread": 0.9}, "400 °C": {"r²SCAN": 3.6, "PBEsol": 3.5, "RPBE": 4.0, "spread": 0.5}}, "host_settled_by_eV": {"r²SCAN": 1.08}, "in_r²SCAN": {"start's_distance_from_the_void_Å": 0.6, "at_the_start": {"neighbours": {"N": {"count": 3, "shortest_Å": 1.92, "mean_Å": 1.99}, "Si": {"count": 2, "shortest_Å": 2.47, "mean_Å": 2.52}, "W": {"count": 8, "shortest_Å": 2.52, "mean_Å": 3.05}}, "charge_e": 1.3, "volume_Å³": 8.9, "moment_μB": 0.0}, "host_atoms_displaced_over_1_Å_at_the_start": {"W": 1}, "rise_in_the_cell's_pressure_on_insertion_GPa": 1.23, "estimated_change_at_a_relaxed_volume_eV": {"solution_energy": 0.0, "barrier": 0.0}, "at_the_top": {"neighbours": {"N": {"count": 4, "shortest_Å": 1.94, "mean_Å": 2.26}, "Si": {"count": 3, "shortest_Å": 2.44, "mean_Å": 2.5}, "W": {"count": 5, "shortest_Å": 2.44, "mean_Å": 2.96}}, "charge_e": 1.18, "volume_Å³": 9.4, "moment_μB": 1.1, "cell's_moment_μB": 1.0, "moment's_size_in_each_method_μB": {"r²SCAN": 1.1, "PBEsol": 0.8, "RPBE": 0.9}}, "moving_most_across_the_top": "the guest", "at_the_end": {"neighbours": {"N": {"count": 2, "shortest_Å": 1.9, "mean_Å": 1.96}, "Si": {"count": 3, "shortest_Å": 2.32, "mean_Å": 2.4}, "W": {"count": 4, "shortest_Å": 2.47, "mean_Å": 2.72}}, "charge_e": 1.07, "volume_Å³": 9.4, "moment_μB": 0.0}, "jump_Å": 1.93, "neighbours_left_behind": 8, "other_atoms_that_moved_over_1_Å": [], "band": [[0.0, 0.0], [0.1, 0.03], [0.3, 0.06], [0.5, 0.14], [0.7, 0.31], [0.9, 0.68], [1.2, 1.11], [1.4, 1.38], [1.6, 1.22], [1.8, 1.17], [1.9, 1.15]], "other_bands'_tops_eV": ["1.38", "1.71 (unfinished)", "1.88 (unfinished)", "2.48 (unfinished)", "2.94 (unfinished)", "1.61 (unfinished)"], "moved_with_spin": true, "rise_in_the_cell's_pressure_from_start_to_top_GPa": 0.01}, "notes_on_the_results": {"doubts": ["The host settled by 1.1 eV around this guest, so its cell is no longer quite the one that other guests met."]}}, {"cell": 2, "solution_energy_eV": {"PBEsol": -1.48, "RPBE": -1.12}, "barrier_eV": {"r²SCAN": 1.37, "PBEsol": 1.36, "RPBE": 1.21}, "top_over_the_element_eV": {"r²SCAN": 0.07, "PBEsol": -0.12, "RPBE": 0.09}, "end_over_start_eV": {"r²SCAN": 0.76, "PBEsol": 0.76, "RPBE": 0.74}, "log10_of_the_hop's_rate_per_s": {"100 °C": {"r²SCAN": -5.6, "PBEsol": -5.5, "RPBE": -3.5, "spread": 2.1}, "400 °C": {"r²SCAN": 2.9, "PBEsol": 3.0, "RPBE": 4.1, "spread": 1.2}}, "in_r²SCAN": {"start's_distance_from_the_void_Å": 2.6, "at_the_start": {"neighbours": {"N": {"count": 2, "shortest_Å": 2.0, "mean_Å": 2.01}, "Si": {"count": 3, "shortest_Å": 2.43, "mean_Å": 2.6}, "W": {"count": 7, "shortest_Å": 2.75, "mean_Å": 2.79}}, "charge_e": 1.02, "volume_Å³": 9.7, "moment_μB": 0.7, "cell's_moment_μB": 1.0, "moment's_size_in_each_method_μB": {"r²SCAN": 0.7, "PBEsol": 0.0, "RPBE": 0.2}}, "host_atoms_displaced_over_1_Å_at_the_start": {}, "rise_in_the_cell's_pressure_on_insertion_GPa": 0.6, "estimated_change_at_a_relaxed_volume_eV": {"solution_energy": -0.01, "barrier": -0.01}, "at_the_top": {"neighbours": {"N": {"count": 2, "shortest_Å": 2.04, "mean_Å": 2.36}, "Si": {"count": 3, "shortest_Å": 2.38, "mean_Å": 2.52}, "W": {"count": 9, "shortest_Å": 2.53, "mean_Å": 3.19}}, "charge_e": 0.98, "volume_Å³": 10.9, "moment_μB": 1.3, "cell's_moment_μB": 1.3, "moment's_size_in_each_method_μB": {"r²SCAN": 1.3, "PBEsol": 0.0, "RPBE": 0.2}, "atoms_near": "N 1.77 1.01 -0.06; Si -2.03 0.61 1.09; Si -0.17 -0.29 2.49; W 1.40 0.40 -2.07; Si -0.46 2.06 -1.62; N 0.34 -2.66 0.02; W 1.21 1.70 1.75; W -1.70 -2.35 0.33; W 0.68 -2.10 -1.95; N -1.41 -2.35 -1.78; W 3.30 -0.24 0.23; N 0.23 -0.64 -3.39; W 2.37 -2.64 0.15; W -2.92 1.77 -1.02; W -1.13 3.34 0.54; W 0.25 -2.87 2.14"}, "moving_most_across_the_top": "the guest", "at_the_end": {"neighbours": {"N": {"count": 2, "shortest_Å": 2.06, "mean_Å": 2.11}, "Si": {"count": 2, "shortest_Å": 2.53, "mean_Å": 2.55}, "W": {"count": 7, "shortest_Å": 2.59, "mean_Å": 2.79}}, "charge_e": 0.89, "volume_Å³": 10.3, "moment_μB": 0.0}, "jump_Å": 2.49, "neighbours_left_behind": 8, "other_atoms_that_moved_over_1_Å": [], "band": [[0.0, 0.0], [0.4, 0.4], [1.0, 1.35], [1.5, 1.02], [1.7, 0.78], [1.8, 0.71], [1.9, 1.04], [2.1, 0.92], [2.2, 0.94], [2.4, 0.81], [2.5, 0.78]], "band's_warnings": ["neb_end_point"], "other_bands'_tops_eV": ["1.42", "2.29 (unfinished)", "2.31 (unfinished)", "2.39 (unfinished)"], "moved_with_spin": true, "rise_in_the_cell's_pressure_from_start_to_top_GPa": 0.43}}, {"cell": 2, "solution_energy_eV": {"r²SCAN": -1.06, "PBEsol": -1.37, "RPBE": -0.89}, "barrier_eV": {"r²SCAN": 1.45, "PBEsol": 1.54, "RPBE": 1.46}, "top_over_the_element_eV": {"r²SCAN": 0.39, "PBEsol": 0.17, "RPBE": 0.57}, "end_over_start_eV": {"PBEsol": 1.37, "RPBE": 1.33}, "log10_of_the_hop's_rate_per_s": {"100 °C": {"r²SCAN": -6.7, "PBEsol": -7.9, "RPBE": -6.9, "spread": 1.2}, "400 °C": {"r²SCAN": 2.3, "PBEsol": 1.6, "RPBE": 2.2, "spread": 0.7}}, "host_settled_by_eV": {"r²SCAN": 0.3}, "in_r²SCAN": {"start's_distance_from_the_void_Å": 1.7, "at_the_start": {"neighbours": {"N": {"count": 3, "shortest_Å": 1.85, "mean_Å": 1.94}, "Si": {"count": 1, "shortest_Å": 2.41, "mean_Å": 2.41}, "W": {"count": 6, "shortest_Å": 2.62, "mean_Å": 2.75}}, "charge_e": 1.23, "volume_Å³": 9.2, "moment_μB": 0.0, "atoms_near": "N 0.97 1.53 0.41; N -0.33 -0.69 1.81; N -1.86 -0.50 -0.51; Si 0.94 -1.87 -1.19; W -2.20 0.32 1.40; W -0.99 -0.65 -2.38; W 1.45 -1.75 1.42; W 0.53 1.06 2.49; W 1.21 1.87 -1.76; W 2.84 0.60 0.10; N -2.70 1.93 0.37; N 0.16 -3.27 1.29"}, "host_atoms_displaced_over_1_Å_at_the_start": {"W": 1}, "rise_in_the_cell's_pressure_on_insertion_GPa": 0.9, "estimated_change_at_a_relaxed_volume_eV": {"solution_energy": -0.03, "barrier": -0.01}, "at_the_top": {"neighbours": {"N": {"count": 4, "shortest_Å": 1.93, "mean_Å": 2.09}, "Si": {"count": 1, "shortest_Å": 2.71, "mean_Å": 2.71}, "W": {"count": 8, "shortest_Å": 2.49, "mean_Å": 2.99}}, "charge_e": 1.3, "volume_Å³": 9.4, "moment_μB": 1.2, "cell's_moment_μB": 1.6, "moment's_size_in_each_method_μB": {"r²SCAN": 1.2, "PBEsol": 0.0, "RPBE": 0.7}}, "moving_most_across_the_top": "the guest", "at_the_end": {"neighbours": {"N": {"count": 3, "shortest_Å": 1.87, "mean_Å": 1.92}, "W": {"count": 7, "shortest_Å": 2.58, "mean_Å": 2.77}}, "charge_e": 1.26, "volume_Å³": 9.5, "moment_μB": 0.0}, "jump_Å": 2.46, "neighbours_left_behind": 6, "other_atoms_that_moved_over_1_Å": ["Si 1.1"], "band": [[0.0, 0.0], [0.2, 0.32], [0.9, 1.42], [1.5, 0.89], [2.0, 0.53], [2.2, 0.38], [2.2, 0.55], [2.0, 0.99], [2.3, 1.26], [2.4, 1.32], [2.5, 1.09]], "band's_warnings": ["neb_end_point"], "other_bands'_tops_eV": ["1.42", "1.42", "2.38 (unfinished)"], "moved_with_spin": true, "rise_in_the_cell's_pressure_from_start_to_top_GPa": 0.21}}, {"cell": 3, "end_over_start_eV": {"PBEsol": 1.37, "RPBE": 0.92}, "log10_of_the_hop's_rate_per_s": {"100 °C": {"r²SCAN": -4.3, "PBEsol": -7.9, "RPBE": -2.6, "spread": 5.3}, "400 °C": {"r²SCAN": 3.6, "PBEsol": 1.6, "RPBE": 4.6, "spread": 3.0}}, "in_r²SCAN": {"start's_distance_from_the_void_Å": 0.2, "at_the_start": {"neighbours": {"N": {"count": 3, "shortest_Å": 2.06, "mean_Å": 2.11}, "Si": {"count": 3, "shortest_Å": 2.38, "mean_Å": 2.58}, "W": {"count": 7, "shortest_Å": 2.61, "mean_Å": 2.92}}, "charge_e": 1.11, "volume_Å³": 9.4, "moment_μB": 0.0, "atoms_near": "N 1.43 0.27 -1.45; N 1.15 -1.66 0.42; N -0.16 0.51 2.14; Si -1.69 -1.65 0.26; Si -0.10 2.13 1.41; W -0.32 0.81 -2.46; W 0.22 -1.44 2.18; W 1.17 -1.77 -1.67; W 1.46 2.24 -0.60; Si -1.47 2.28 -0.76; W -2.25 0.22 2.06; W -3.07 0.24 -0.79; W -1.79 -1.99 -2.27; N -2.19 0.06 -2.75"}, "host_atoms_displaced_over_1_Å_at_the_start": {}, "rise_in_the_cell's_pressure_on_insertion_GPa": 0.41, "estimated_change_at_a_relaxed_volume_eV": {"solution_energy": -0.01, "barrier": -0.06}, "at_the_top": {"neighbours": {"N": {"count": 2, "shortest_Å": 1.86, "mean_Å": 2.25}, "Si": {"count": 2, "shortest_Å": 2.27, "mean_Å": 2.42}, "W": {"count": 6, "shortest_Å": 2.53, "mean_Å": 2.75}}, "charge_e": 0.96, "volume_Å³": 9.6, "moment_μB": 0.0}, "moving_most_across_the_top": "the guest", "at_the_end": {"neighbours": {"N": {"count": 1, "shortest_Å": 1.85, "mean_Å": 1.85}, "Si": {"count": 2, "shortest_Å": 2.25, "mean_Å": 2.33}, "W": {"count": 7, "shortest_Å": 2.48, "mean_Å": 2.8}}, "charge_e": 0.83, "volume_Å³": 9.7, "moment_μB": 0.0}, "jump_Å": 2.48, "neighbours_left_behind": 8, "other_atoms_that_moved_over_1_Å": [], "band": [[0.0, 0.0], [0.2, 0.13], [0.9, 0.85], [1.6, 0.95], [1.9, 0.96], [2.3, 1.22], [2.5, 0.92]], "band's_warnings": ["neb_end_point"], "other_bands'_tops_eV": ["1.28", "1.32", "1.37", "1.89 (unfinished)", "1.98 (unfinished)"], "moved_with_spin": true, "rise_in_the_cell's_pressure_from_start_to_top_GPa": 1.27}}, {"cell": 3, "solution_energy_eV": {"PBEsol": -0.58, "RPBE": -0.33}, "barrier_eV": {"PBEsol": 2.15, "RPBE": 2.04}, "top_over_the_element_eV": {"PBEsol": 1.57, "RPBE": 1.71}, "end_over_start_eV": {"PBEsol": 1.39, "RPBE": 1.37}, "log10_of_the_hop's_rate_per_s": {"100 °C": {"r²SCAN": -14.3, "PBEsol": -16.1, "RPBE": -14.7, "spread": 1.8}, "400 °C": {"r²SCAN": -1.9, "PBEsol": -2.9, "RPBE": -2.2, "spread": 1.0}}, "in_r²SCAN": {"start's_distance_from_the_void_Å": 0.4, "at_the_start": {"neighbours": {"N": {"count": 2, "shortest_Å": 1.93, "mean_Å": 1.96}, "Si": {"count": 2, "shortest_Å": 2.4, "mean_Å": 2.44}, "W": {"count": 7, "shortest_Å": 2.49, "mean_Å": 2.71}}, "charge_e": 0.94, "volume_Å³": 8.9, "moment_μB": 0.0}, "host_atoms_displaced_over_1_Å_at_the_start": {}, "rise_in_the_cell's_pressure_on_insertion_GPa": 1.93, "estimated_change_at_a_relaxed_volume_eV": {"solution_energy": -0.08, "barrier": -0.03}, "at_the_top": {"neighbours": {"N": {"count": 2, "shortest_Å": 2.06, "mean_Å": 2.22}, "Si": {"count": 2, "shortest_Å": 2.29, "mean_Å": 2.45}, "W": {"count": 9, "shortest_Å": 2.5, "mean_Å": 2.94}}, "charge_e": 0.92, "volume_Å³": 9.9, "moment_μB": 0.0}, "moving_most_across_the_top": "the guest", "at_the_end": {"neighbours": {"N": {"count": 1, "shortest_Å": 2.11, "mean_Å": 2.11}, "Si": {"count": 1, "shortest_Å": 2.26, "mean_Å": 2.26}, "W": {"count": 11, "shortest_Å": 2.46, "mean_Å": 2.93}}, "charge_e": 0.83, "volume_Å³": 10.3, "moment_μB": 0.0}, "jump_Å": 2.09, "neighbours_left_behind": 5, "other_atoms_that_moved_over_1_Å": ["Si 1.8"], "band": [[0.0, 0.0], [0.2, 0.14], [0.3, 0.52], [0.5, 1.37], [1.0, 1.95], [1.5, 1.85], [1.9, 1.49], [2.1, 1.28]], "other_bands'_tops_eV": ["1.95", "1.99", "2.86", "3.03 (unfinished)", "3.24 (unfinished)"], "moved_with_spin": true, "rise_in_the_cell's_pressure_from_start_to_top_GPa": 0.32}}], "run_times": ["a search for paths on the learned potential PET-MAD-S 1.6 (111 atoms): 3,954 s on 16 vCPUs (Intel Xeon).", "r²SCAN relaxations and elastic bands in our DFT code, for a guest in a void, 15 runs (111 atoms): 75 to 426 s each on one H100.", "searches for saddles and their ends with a learned potential, and not DFT, 8 runs (111 atoms): 49 to 114 s each on one shared H100.", "searches for lower electronic states, and single points in r²SCAN, PBEsol and RPBE, in our DFT code, 8 runs (110 to 111 atoms): 30 to 97 s each on one H100.", "a search for paths on the learned potential PET-MAD-S 1.6 (111 atoms): 2,116 s on 4 vCPUs (AMD EPYC).", "r²SCAN relaxation of an element's crystal in our DFT code (1 atoms): 10 s on 8 vCPUs (AMD EPYC).", "PBEsol relaxation of an element's crystal in our DFT code (1 atoms): 8 s on 8 vCPUs (AMD EPYC).", "RPBE relaxation of an element's crystal in our DFT code (1 atoms): 8 s on 8 vCPUs (AMD EPYC).", "searches for lower electronic states, and single points in r²SCAN, PBEsol and RPBE, in our DFT code, 3 runs (110 atoms): 29 to 40 s each on one H200."]}